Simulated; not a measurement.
{"formula": "La5MgSn3", "space_group": "P6_3/mcm", "property": "orbital make-up of the electronic states", "method": {"name": "r²SCAN, with Löwdin's projections of the states", "program": "our DFT code", "known_error": "In our tests on 61 crystals, our DFT code and VASP agreed within 0.05 eV on a centre and 1 point on a share nine times in ten, but another choice of orbitals often changes a share by 10 to 60% of itself, and typically moves a centre by 0.1 eV, or by 0.3 for an early metal's d and 0.7 for a metal's p."}, "notes": ["Our DFT code projects the states on free atoms' orbitals, made orthogonal by Löwdin's method, and our own script averages over energy, so counts and shares are approximate.", "A shell's centre is the mean energy of the middle 80% of its filled states, over all its element's atoms, and its marks are the means around their 10% and 90% points. Its count includes its share of the bonds, so a formally empty shell has one too.", "Energies are from the Fermi level, and states are counted down to −12 eV, or −17 for La 5d, Sn 5s and Sn 5p. A shell may have gaps between its marks, so its centre is a mean and needn't be a level. Weight in a distant band can pull a mark far out, and the centre too.", "Densities of states are of both spins, and are converged to about 5%, except beside narrow peaks and in dips. Those at the Fermi level are averaged over about 0.1 eV, so beside a steep edge they take in its tail.", "The rest of the states lies in shells that aren't named, such as most elements' outer s, or in no orbital, as between the atoms. Most metals' empty p shells aren't projected on, so their neighbours' counts and shares take in part of that weight.", "The d shell of La is wide enough to take in part of the neighbours' states, so its weight in the filled states and at the Fermi level can be too high.", "The f shell of La is empty in the free atom, so its count is mixed in from other states, and its weight in the filled states and at the Fermi level depends much on the projection.", "These states are calculated without spin–orbit coupling, which would split Sn 5p.", "The remaining notes are on the crystal's structure and ground state.", "r²SCAN can give a metal moments that are too large, or that the real one lacks, and can choose the wrong order."], "structure": {"cell": {"a": 9.832, "c": 6.861}, "sites": [["La", "4d", "1/3", "2/3", 0], ["La", "6g", 0.2986, 0, 0.25], ["Mg", "2b", 0, 0, 0], ["Sn", "6g", 0.6395, 0, 0.25]], "relaxed_in": "r²SCAN", "starting_structure": "a calculated one from the Alexandria database"}, "values": {"filled_shells": {"La 5d": {"electrons_per_atom": 2.2, "centre_eV": -1.49, "lower_mark_eV": -4.8, "upper_mark_eV": -0.3}, "La 4f": {"electrons_per_atom": 0.1, "centre_eV": -1.02, "lower_mark_eV": -3.0, "upper_mark_eV": -0.2}, "Sn 5s": {"electrons_per_atom": 1.4, "centre_eV": -6.94, "lower_mark_eV": -7.3, "upper_mark_eV": -6.1}, "Sn 5p": {"electrons_per_atom": 3.0, "centre_eV": -1.62, "lower_mark_eV": -2.7, "upper_mark_eV": -0.7}}, "states_at_the_fermi_level_per_eV_per_atom": 0.55, "mean_states_per_eV_per_atom_in_ranges_from_the_fermi_level": {"−1.5 to 0 eV": 0.85, "−0.3 to 0 eV": 0.53, "0 to 0.3 eV": 0.62, "0 to 1.5 eV": 0.96}, "shares_at_the_fermi_level_percent": {"La 5d": 72, "Sn 5p": 10, "La 4f": 8, "Sn 5s": 1, "the rest": 9}, "states_at_the_fermi_level_per_eV_per_atom_of_its_element": {"La 5d": 0.72, "La 4f": 0.075, "Sn 5s": 0.009, "Sn 5p": 0.17}}, "ground_state": {"method": "r²SCAN", "program": "our DFT code", "energy_above_hull_meV_per_atom": 35, "magnetic_order": "ferromagnetic"}, "notes_on_the_results": {"notes": ["Within 1.5 eV of the Fermi level the density of states, per eV and atom and averaged over about 0.1 eV, is highest (1.57) at the upper end of that range. Within 1.5 eV of the Fermi level it is lowest (0.50) at −0.10 eV."]}, "run_times": {"this_property": ["Our DFT code, r²SCAN single point with density of states (18 atoms, 80 k-points, 640-point k-mesh for the density of states, spin-polarised): 96 s on 16 vCPUs (AMD EPYC)."]}}